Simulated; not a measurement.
{"formula": "HfTiGe", "space_group": "I4/mmm", "property": "Bader charges", "method": {"name": "r²SCAN, with Bader's analysis of the density", "program": "our DFT code", "known_error": "In our tests on over 100 crystals, our DFT code's and VASP's mean charges of an element differed by 0.01 e in the median, and by about 0.3 e at most, in perchlorates, where our DFT code's match a calculation with all the electrons."}, "notes": ["A Bader charge is not an oxidation state: in a salt it's usually smaller, and in an alloy it also counts how the atoms share the space.", "Our own script averages the atoms' charges, and gives any maximum of the density on a bond between two like atoms of a non-metal or metalloid to those atoms.", "Electrons between the atoms, as in an electride, count as an atom's unless the density has a maximum there.", "The values leave out spin–orbit coupling.", "The remaining notes are on the crystal's structure and ground state.", "r²SCAN can give a metal moments that are too large, or that the real one lacks, and can choose the wrong order."], "values": {"mean_charges_e": {"Hf": 1.28, "Ti": 0.77, "Ge": -2.05}, "mean_basin_volumes_Å3": {"Hf": 16.3, "Ti": 12.8, "Ge": 24.1}}, "structure": {"cell": {"a": 3.805, "c": 14.711}, "sites": [["Hf", "4e", 0, 0, 0.1787], ["Ti", "4c", 0, 0.5, 0], ["Ge", "4e", 0, 0, 0.3679]], "relaxed_in": "r²SCAN", "starting_structure": "a calculated one from the Alexandria database"}, "ground_state": {"method": "r²SCAN", "program": "our DFT code", "energy_above_hull_meV_per_atom": 7, "magnetic_order": "antiferromagnetic"}, "notes_on_the_results": {"notes": ["The remaining notes are on the crystal's structure and ground state.", "The crystal lies 7 meV per atom above another structure of this formula, one from OQMD in space group P-62m."]}, "run_times": {"this_property": ["Our DFT code, r²SCAN single point with Bader charges (12 atoms, 400 k-points, spin-polarised): 30 s on 16 vCPUs (AMD EPYC)."]}}